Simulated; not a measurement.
{"formula": "SrNi2Ga5", "space_group": "Immm", "property": "optical response and colour of a metal", "method": {"name": "r²SCAN", "program": "dft", "known_error": "In our tests on 21 metals, its reflectance near 633 nm missed the measured one by 4 percentage points in the median, but by 19 to 28 in copper, TiN and AuAl₂, and in an earlier test by 38 in VN."}, "notes": ["The spectrum is that of independent particles, without local fields or spin–orbit coupling. The free electrons' damping isn't calculated, but taken as 0.1 eV. The transitions between bands are smeared by 0.1 eV, and their lifetimes, which would smooth peaks and dips, are left out.", "A reflectance is a flat surface's at normal incidence, and the colour is that of its mirror reflection in daylight. They and ε are means over polarisations. The film is free-standing and has that mean ε, and the sunlight is AM1.5G. The sphere is far smaller than the wavelength, and a value for a range is a mean over photon energy. The dip is the lowest clear local minimum from 390 to 750 nm, and its place is only rough.", "The lowest plasmon is taken as the first energy at which ε₁ rises through zero with an ε₂ under 2, or under 5 if that zero is sharp. The strongest peak of energy loss can lie far higher. Over 8 eV ε₁ often grazes zero, so the plasmon can be many eV wide, and another zero could have counted. Its energy hasn't been tested against measurement."], "structure": {"cell": {"a": 4.004, "b": 6.945, "c": 9.871}, "sites": [["Sr", "2a", 0, 0, 0], ["Ni", "4j", 0.5, 0, 0.2699], ["Ga", "2d", 0.5, 0, 0.5], ["Ga", "8l", 0, 0.1918, 0.3387]], "relaxed_in": "r²SCAN", "starting_structure": "a calculated one, made by putting other elements into a structure from the Materials Project or the Crystallography Open Database and relaxing it with the learned potential PET-OMat"}, "values": {"unscreened_plasma_energy_of_free_electrons_eV": 4.77, "least_unscreened_plasma_energy_over_polarisations_eV": 4.19, "polarisation_of_plasmon_and_onset": "along a", "lowest_plasmon_eV": 13.62, "interband_onset_eV": null, "reflectance_percent": {"450 nm": 47, "550 nm": 57, "633 nm": 63, "650 nm": 63}, "permittivity_at_633_nm": {"ε1": -8.3, "ε2": 19}, "dip_in_reflectance": {"wavelength_nm": 420, "reflectance_percent": 46}, "interband_ε2": {"0.5 eV": 42, "0.75 eV": 43, "1 eV": 46, "1.25 eV": 39, "1.5 eV": 28, "2 eV": 18, "3 eV": 13, "5 eV": 7.4}, "plasmonic_quality_−ε1/ε2_at_633_nm": 0.44, "colour_CIELAB": {"L*": 80, "a*": 2, "b*": 9, "C*": 9}, "sunlight_absorbed_by_an_opaque_piece_percent": 37, "daylight_through_a_10_nm_film_percent": 28, "width_of_hyperbolic_range_eV": 0.0, "absorption_of_a_small_sphere_in_water_um2_per_um3": {"400 to 700 nm": 18, "700 to 1350 nm": 4.1}, "mean_interband_ε2_from_800_to_2500_nm": 40}, "ground_state": {"method": "r²SCAN", "program": "dft", "energy_above_hull_meV_per_atom": 29, "magnetic_order": "none"}, "notes_on_the_results": {"notes": ["The free electrons' plasma energy is 4.77 eV (5.6 along a, 4.2 along b and 4.5 along c). The plasmon is given for light polarised along a, where the crystal conducts best. That polarisation's ε₁ first rises through zero at 2.79 eV, but with an ε₂ of 13 that is too damped to count as a plasmon. The lowest zero that is sharp, or has little loss, is the plasmon at 13.62 eV.", "Up to 8 eV, the mean ε₂ of the transitions between bands has a local peak of 15 at 3.4 eV. For light polarised along a, the ε₂ of the transitions between bands is already over 1 at 0.3 eV, the lowest energy that is looked at, so no onset is given. A clear window, in which it stays under 1 just above the plasmon, is looked for only where the plasmon lies under 5 eV.", "At 633 nm, depending on the polarisation, it reflects 59% along a, 64% along b and 65% along c, a contrast of 5 points by the unrounded values.", "The absorption of a small sphere of it in water has no strong, clear peak between 0.5 and 5 eV, but rises to 72 μm² per μm³ by 5 eV. The sphere's plasmon needs ε₁ near −3.5 and a small ε₂.", "From 2.54 eV to 3.16 eV, ε₁ is negative for one polarisation and positive for another, and that is the widest of several such stretches. But to count as hyperbolic it has to be larger in size than ε₂ in both, and no such range is 0.05 eV wide. Within that stretch it comes nearest at 2.88 eV, where ε is 0.97 + 13i along a, 2.7 + 13i along b and −2.7 + 12i along c."]}, "run_times": {"this_property": ["r²SCAN single point with independent-particle optics (8 atoms, 540 k-points, 270-point k-mesh for the optics, 114 bands, k·p interpolation between the k-points): 89 s on 4 vCPUs (AMD EPYC)."]}}